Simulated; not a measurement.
{"formula": "Y2HfRh3", "space_group": "P-3m1", "property": "plasma frequency and Fermi velocity", "method": {"name": "r²SCAN", "program": "The DFT code and BoltzTraP2 26.3.1", "known_error": "In our tests on 28 metals, its plasma frequencies missed the measured ones by 13% in the median and were mostly too high, most of all in the magnets Fe and FeSn, at 1.7 and 2.6 times the measured."}, "notes": ["BoltzTraP2 interpolated the bands from 1532 irreducible k-points. The sums over the Fermi surface are at 300 K, without spin–orbit coupling. The plasma frequency is Drude's, unscreened. All electrons are taken to have one mean free path λ, which isn't calculated. Correlations that make electrons heavier are left out."], "values": {"plasma_frequency_eV": 4.81, "rms_fermi_velocity_1e5_m_per_s": 5.43, "resistivity_times_mean_free_path_1e-16_ohm_m2": 12.6, "lowest_plasma_frequency_eV": 4.67, "highest_plasma_frequency_eV": 4.87, "resistivity_times_mean_free_path_along_best_axis_1e-16_ohm_m2": 12.2, "resistivity_times_mean_free_path_along_worst_axis_1e-16_ohm_m2": 13.4}, "structure": {"cell": {"a": 4.722, "c": 5.904}, "sites": [["Y", "2d", "1/3", "2/3", 0.3339], ["Hf", "1a", 0, 0, 0], ["Rh", "1b", 0, 0, 0.5], ["Rh", "2d", "1/3", "2/3", 0.8595]], "relaxed_in": "r²SCAN", "starting_structure": "a calculated one from the Alexandria database"}, "ground_state": {"method": "r²SCAN", "program": "dft", "energy_above_hull_meV_per_atom": 39, "magnetic_order": "none"}, "notes_on_the_results": {"notes": ["The plasma frequency is 4.87 eV in the ab plane and 4.67 along c, with a root mean square of 4.81. On their own k-mesh, these sums have 0.57 states per eV and atom at the Fermi level.", "The resistivity times λ is 12.2 × 10⁻¹⁶ Ω m² in the ab plane and 13.4 along c, with a harmonic mean of 12.6."]}, "run_times": {"this_property": ["r²SCAN single point with band energies, 2 runs (6 atoms, 525 k-points): 16 s (bands at 94 k-points) and 22 s (bands at 210 k-points) on 4 vCPUs (AMD EPYC).", "r²SCAN single point with band energies, 5 runs (6 atoms, 525 k-points): from 10 s (bands at 320 k-points) to 15 s (bands at 1,532 k-points) on 16 vCPUs (AMD EPYC), summing to 59 s.", "BoltzTraP2, band interpolation and Boltzmann transport, 4 runs (6 atoms): from 4 s (4 bands, 94 irreducible k-points) to 15 s (5 bands, 1,532 irreducible k-points) on 4 vCPUs (AMD EPYC), summing to 31 s.", "Together these used 20 vCPU-minutes."]}}